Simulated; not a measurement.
{"formula": "BiInS2", "space_group": "R3m", "property": "band gap", "method": {"name": "HSE06, without phonons or spin–orbit coupling, but for the values that name the coupling", "program": "dft", "known_error": "In our tests on 56 compounds of Tl, Pb or Bi, HSE06 without spin–orbit coupling missed the measured gap by 0.5 eV on average, and was usually too wide."}, "notes": ["The change that spin–orbit coupling makes to the gap is from HSE06 made self-consistent with it.", "The gap with the coupling is the one to compare with measurement.", "In our tests on 16 gaps under 4 eV, HSE06 with the coupling was 0.2 eV narrower than measured on average, and it can be 1 eV narrower in an ionic crystal.", "The remaining notes are on the crystal's structure and ground state.", "The ground state's two gaps alone don't show whether spin–orbit coupling has inverted the bands."], "caution": "Some of these results are doubtful; see the notes after them.", "structure": {"cell": {"a": 4.005, "c": 23.126}, "sites": [["Bi", "3a", 0, 0, 0], ["In", "3a", 0, 0, 0.1786], ["S", "3a", 0, 0, 0.3982], ["S", "3a", 0, 0, 0.5892]], "relaxed_in": "r²SCAN+rVV10", "starting_structure": "a calculated one from the Alexandria database"}, "values": {"band_gap_eV": 0.97, "gap_type": "direct", "valence_top_at": "Γ", "conduction_bottom_at": "Γ", "least_direct_gap_eV": 0.97, "band_gap_with_spin_orbit_eV": 0.31, "least_direct_gap_with_spin_orbit_eV": 0.31}, "ground_state": {"method": "r²SCAN+rVV10", "program": "dft", "energy_above_hull_meV_per_atom": 181, "band_gap_eV": 0.82, "band_gap_with_spin_orbit_eV": 0.19, "magnetic_order": "none"}, "notes_on_the_results": {"notes": ["In so narrow a gap the coupling may have inverted the bands, which this calculation doesn't check.", "The remaining notes are on the crystal's structure and ground state.", "Another structure of this formula, one from Alexandria in space group P2_1/m, lies 151 meV per atom below the crystal."]}, "run_times": {"this_property": ["HSE06 single point with band energies (4 atoms, 196 k-points, bands at 5 k-points): 18 s on 16 vCPUs (AMD EPYC).", "HSE06+SOC single point with band energies, 4 runs (4 atoms, 196 k-points): from 1.9 min (bands at 2 k-points) to 3.2 min (bands at 15 k-points) on 16 vCPUs (AMD EPYC), summing to 11 min.", "Together these used 3.1 vCPU-hours."]}}